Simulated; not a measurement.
{"formula": "C18H12BrN5O", "space_group": "P-1", "property": "refractive index and optical absorption", "method": {"name": "r²SCAN+rVV10 by independent particles, moved to HSE06's gap, without excitons, local fields, phonons or spin–orbit coupling", "program": "dft", "known_error": "In our tests on three crystals of molecules or rare-gas atoms the refractive index was 6 to 9% too high, partly because their relaxed cells are denser than the measured ones."}, "notes": ["Local fields, which are strong in a molecule or a molecular ion, would lower the index most along its bonds, and can halve the birefringence, though they hardly changed a carbonate's.", "The onsets rest on HSE06's gap, which is too narrow in such crystals, and leave out excitons, which lower a real edge and so take back much of that error, or reverse it. In our two tests, that gap lay 0.3 and 0.4 eV above the measured edge of absorption.", "Coordinates of k are in the reciprocal axes of the conventional cell.", "The remaining notes are on the crystal's structure and ground state.", "In a crystal of molecules, the gap in r²SCAN+rVV10 was typically 35 to 45% narrower than by G₀W₀ in our tests."], "values": {"refractive_index_at_long_wavelengths": 1.82, "electronic_permittivity": 3.31, "refractive_index_at_589_nm": 1.87, "refractive_index_at_589_nm_by_polarisation": {"at 23° from b": 1.8, "at 31° from a": 1.87, "at 19° from c": 1.95}, "birefringence_at_long_wavelengths": 0.129, "birefringence_at_589_nm": 0.149, "abbe_number": 20, "onset_of_direct_absorption_at_1_per_μm_eV": 4.18, "onset_above_band_gap_eV": 0.06, "onset_of_direct_absorption_at_10_per_μm_eV": 4.21, "direct_absorption_at_589_nm_per_μm": 0, "efficiency_of_an_ideal_solar_cell_0.5_μm_thick_by_direct_absorption_percent": 0.0}, "structure": {"cell": {"a": 6.706, "b": 7.824, "c": 15.128, "alpha": 87.2, "beta": 84.18, "gamma": 77.11}, "sites": [["C", "2i", 0.0344, 0.4647, 0.2014], ["C", "2i", 0.0506, 0.693, 0.7728], ["C", "2i", 0.0824, 0.1406, 0.1806], ["C", "2i", 0.1611, 0.1793, 0.0862], ["C", "2i", 0.1794, 0.9814, 0.3241], ["C", "2i", 0.1986, 0.3437, 0.0596], ["C", "2i", 0.2109, 0.0486, 0.0233], ["C", "2i", 0.2583, 0.0558, 0.2363], ["C", "2i", 0.2639, 0.6652, 0.7928], ["C", "2i", 0.2534, 0.8343, 0.4688], ["C", "2i", 0.284, 0.3792, 0.9752], ["C", "2i", 0.293, 0.0821, 0.9378], ["C", "2i", 0.3306, 0.2468, 0.9139], ["C", "2i", 0.3231, 0.233, 0.5774], ["C", "2i", 0.3297, 0.8882, 0.385], ["C", "2i", 0.3854, 0.7498, 0.5294], ["C", "2i", 0.4042, 0.2828, 0.4946], ["C", "2i", 0.4578, 0.146, 0.6372], ["H", "2i", -0.0141, 0.0456, 0.1796], ["H", "2i", 0.0509, 0.7146, 0.7009], ["H", "2i", 0.089, 0.8604, 0.486], ["H", "2i", 0.1872, 0.9186, 0.0421], ["H", "2i", 0.1593, 0.2585, 0.5955], ["H", "2i", 0.314, 0.5078, 0.9588], ["H", "2i", 0.3319, -0.0227, 0.8905], ["H", "2i", 0.3529, 0.1484, 0.2481], ["H", "2i", 0.3272, 0.7098, 0.5946], ["H", "2i", 0.3584, 0.9484, 0.1991], ["H", "2i", 0.3971, 0.2741, 0.8478], ["H", "2i", 0.3927, 0.1045, 0.701], ["O", "2i", -0.0053, 1.0002, 0.3443], ["N", "2i", 0.0176, 0.6104, 0.2442], ["N", "2i", 0.1212, 0.71, 0.1898], ["N", "2i", 0.1445, 0.4755, 0.1231], ["N", "2i", 0.1982, 0.6311, 0.1168], ["N", "2i", 0.432, 0.6491, 0.8087], ["Br", "2i", 0.2259, 0.4005, 0.4105]], "relaxed_in": "r²SCAN+rVV10", "starting_structure": "a measured one from the Crystallography Open Database"}, "ground_state": {"method": "r²SCAN+rVV10", "program": "dft", "energy_above_hull_meV_per_atom": 323, "magnetic_order": "none"}, "notes_on_the_results": {"notes": ["Every transition is moved up by 0.79 eV, which makes the least direct gap 4.18 eV, as in HSE06. The band gap in HSE06 is 4.12 eV, and without phonons nothing is absorbed between the two.", "The transition across r²SCAN+rVV10's least direct gap, at a point near k = (0.1, −0.23, 0.21), is weak: its Kane energy 2|p|²/m is 0.01 eV, as a mean over polarisations. The first transition at that point whose mean Kane energy is 1 eV or more lies 0.59 eV higher. But absorption is strong just above that gap, so the transition across the least direct gap doesn't describe the edge.", "Some polarisation reaches 1 per μm at 4.18 eV, and at 4.29 eV all of them do, a spread of 0.12 eV. The first polarisation lies at 44° from c and the last at 42° from a, 89° apart.", "Up to 11 eV, the mean ε₂, smoothed by 0.1 eV, has peaks of 3.3 at 4.8 eV, 3.6 at 6.2 eV, 2.2 at 7.5 eV and 2.3 at 9.4 eV."]}, "run_times": {"this_property": ["HSE06 single point with band energies (74 atoms, 8 k-points, bands at 5 k-points): 47 s on 32 vCPUs (Intel Xeon).", "r²SCAN+rVV10 single point with independent-particle optics (74 atoms, 24 k-points, 12-point k-mesh for the optics, 305 bands, k·p interpolation between the k-points): 66 s on 16 vCPUs (Intel Xeon).", "r²SCAN+rVV10 single point with independent-particle optics (74 atoms, 24 k-points, 1 k-point for the optics, 105 empty bands): 60 s on 16 vCPUs (Intel Xeon).", "Together these used 59 vCPU-minutes."]}}